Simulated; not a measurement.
{"formula": "RbLu2CuSeS3", "space_group": "Cmcm", "property": "refractive index and optical absorption", "method": {"name": "r²SCAN by independent particles, moved to HSE06's gap, without excitons, local fields, phonons or spin–orbit coupling", "program": "dft", "known_error": "In our tests on 54 crystals with direct gaps over 1.2 eV, it missed the refractive index measured below the gap by 3% on average, while Abbe numbers were about a quarter too high, and absorption near the edge was often only half the measured."}, "notes": ["The onsets share the error of HSE06's gap. In our tests on 80 compounds of Cu or Ag, HSE06 missed the measured gap by 0.35 eV on average, and was usually too narrow.", "Coordinates of k are in the reciprocal axes of the conventional cell.", "The remaining notes are on the crystal's structure and ground state.", "r²SCAN puts Cu's and Ag's filled d levels too high, so such a compound's gap is typically 0.6 to 1.1 eV too narrow, and can close."], "caution": "Some of these results are doubtful; see the notes after them.", "structure": {"cell": {"a": 3.948, "b": 13.608, "c": 13.747}, "sites": [["Rb", "4c", 0, 0.1176, 0.25], ["Lu", "8f", 0, 0.3663, 0.0586], ["Cu", "4c", 0, 0.8306, 0.25], ["Se", "4c", 0, 0.4318, 0.25], ["S", "4a", 0, 0, 0], ["S", "8f", 0, 0.2567, 0.6052]], "relaxed_in": "r²SCAN", "starting_structure": "a calculated one from the Open Quantum Materials Database"}, "values": {"refractive_index_at_long_wavelengths": 2.41, "electronic_permittivity": 5.81, "refractive_index_at_589_nm": 2.57, "refractive_index_at_589_nm_by_polarisation": {"along a": 2.57, "along b": 2.48, "along c": 2.66}, "birefringence_at_long_wavelengths": 0.138, "birefringence_at_589_nm": 0.178, "abbe_number": null, "onset_of_direct_absorption_at_1_per_μm_eV": 2.29, "onset_above_band_gap_eV": 0.47, "onset_of_direct_absorption_at_10_per_μm_eV": 3.73, "direct_absorption_at_589_nm_per_μm": 0.072, "efficiency_of_an_ideal_solar_cell_0.5_μm_thick_by_direct_absorption_percent": 9.7}, "ground_state": {"method": "r²SCAN", "program": "dft", "energy_above_hull_meV_per_atom": 9, "magnetic_order": "none"}, "notes_on_the_results": {"notes": ["Every transition is moved up by 0.72 eV, which makes the least direct gap 1.95 eV, as in HSE06. The band gap in HSE06 is 1.82 eV, and without phonons nothing is absorbed between the two.", "The transition across r²SCAN's least direct gap, at the zone-boundary point k = (0, 1, 0), is forbidden or nearly so: its Kane energy 2|p|²/m is under 0.01 eV. The first transition at that point whose mean Kane energy is 1 eV or more lies 2.23 eV higher.", "Direct absorption that is under 1 per μm, but can still matter in a thick piece, begins at the least direct gap of 1.95 eV.", "Some polarisation reaches 1 per μm at 2.25 eV, but from 2.91 to 3.39 eV none does, and only at 3.52 eV do they all. By axis, it is first reached at 2.30 eV along a, 2.25 eV along b and 3.52 eV along c. In between, the strongest absorption falls back to 0.75 per μm, at 3.22 eV.", "Up to 9 eV, the mean ε₂, smoothed by 0.1 eV, has peaks of 0.24 at 2.5 eV and 7.8 at 4.3 eV.", "Light of 589 nm lies above the direct gap, so the index there is the real part of a complex one, which we haven't tested and which can change fast with the wavelength. The mean index rises by 0.1004 from 656 to 486 nm, for an Abbe number of 15.7, which doesn't count, since the crystal absorbs at or near those wavelengths.", "Sunlight (AM1.5G) offers 19.0 mA/cm² above the band gap of 1.82 eV, of which a film 500 nm thick on a mirror, with no reflection at its front, absorbs 7.1 by direct transitions. With only the radiative loss of a perfect absorber with that gap, a film's efficiency would be 9.7%.", "A weaker band lies below the main absorption, and the onset at 1 per μm may be either's."]}, "run_times": {"this_property": ["HSE06 single point with band energies (16 atoms, 40 k-points, bands at 2 k-points): 50 s on 16 vCPUs (Intel Xeon).", "r²SCAN single point with independent-particle optics (16 atoms, 48 k-points, 24-point k-mesh for the optics, 201 bands, k·p interpolation between the k-points): 4.3 min on 4 vCPUs (Intel Xeon).", "r²SCAN single point with independent-particle optics (16 atoms, 48 k-points, 1 k-point for the optics, 44 empty bands): 72 s on 4 vCPUs (Intel Xeon).", "Together these used 35 vCPU-minutes."]}}